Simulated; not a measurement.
{"formula": "K3Cd2SbO6", "space_group": "C2/m", "property": "point defect", "of": {"defect": "Cd vacancy"}, "method": {"name": "HSE06 supercell at one k-point, with the atoms held where r²SCAN left them after a search in PBEsol, and corrected for its size", "program": "VASP 6.6.1, with our DFT code for the band gap and the permittivities, and pydefect 0.10.1 for the correction", "known_error": "This sort of defect wasn't checked systematically, but donors' levels deeper than 0.1 eV were 0.3 eV from measured ones on average, and anion vacancies' 0.5 eV; it binds localised holes less deeply than our study in r²SCAN, by up to 2 eV in the widest gaps."}, "notes": ["Charges from +2 to −2 were calculated, in a supercell of 60 atoms whose images lie 9.8 Å apart. There, at one mean-value k-point, away from Γ, VASP relaxed 36 defect structures with PBEsol, and then, with r²SCAN, the best at each charge that the defect held. A relaxation stops, often at its first step in the second functional, once it is predicted to gain under 4 meV more in the first or 8 meV in the second, and that gain is counted. One that runs out of steps may have up to 50 meV left. The size correction (after Kumagai and Oba) uses a static permittivity of 7.8 to 11.8 by axis.", "VASP then ran HSE06 on four of the defect's structures and on the perfect cell, with the atoms held. Those are the states that were stable in r²SCAN or might become so, and the hybrid hasn't tested any other charge. The valence-band top is the perfect cell's highest level, moved by r²SCAN's step from its k-point to the true top, and the gap of 3.3 eV is HSE06's by our DFT code. These values leave out spin–orbit coupling, which hardly changes the ground state's gap.", "At a charge of 0 or above, the vacancy's holes can bond the anions around it in many ways. So further starting structures brought those anions together, or moved one towards the empty site. The most promising new structures, if any, were also relaxed in r²SCAN, and count where it finds them clearly lower. A still lower one isn't ruled out.", "Only the nearest neighbours are listed, so longer bonds may be left out.", "The remaining notes are on the crystal's structure and ground state.", "The gap of an oxide of Zn, Cd, In or tetravalent Sn in r²SCAN is often half the real one."], "caution": "Some of these results are doubtful; see the notes after them.", "structure": {"cell": {"a": 5.797, "b": 10.029, "c": 6.353, "beta": 107.64}, "sites": [["K", "2a", 0, 0, 0], ["K", "4g", 0, 0.324, 0], ["Cd", "4h", 0, 0.1659, 0.5], ["Sb", "2d", 0, 0.5, 0.5], ["O", "4i", 0.2735, 0, 0.6895], ["O", "8j", 0.2084, 0.3542, 0.6859]], "relaxed_in": "r²SCAN", "starting_structure": "a calculated one from the Alexandria database"}, "values": {"host_band_gap_eV": 3.33, "stable_charges": [1, -1, -2], "further_charges_may_be_stable": true, "transition_levels": [{"charges": "+1/-1", "above_valence_band_eV": 1.0, "below_conduction_band_eV": 2.32}, {"charges": "-1/-2", "above_valence_band_eV": 1.04, "below_conduction_band_eV": 2.29}]}, "ground_state": {"method": "r²SCAN", "program": "our DFT code", "energy_above_hull_meV_per_atom": 0, "magnetic_order": "none"}, "notes_on_the_results": {"notes": ["As the Fermi level rises through the gap, the defect's charge goes from +1 to −1, then −2. (+1/−1) lies 1.00 eV above the valence-band top and 2.32 eV below the conduction-band bottom. It takes more than one electron at once (negative U), and there the charge 0 lies 0.37 eV higher. (−1/−2) lies 1.04 eV above the valence-band top and 2.29 eV below the conduction-band bottom.", "Counting from the valence-band top, the study from r²SCAN's energies, in the same gap, has (+1/−1) unsettled at 0.65 eV; (−1/−2) at 1.52 eV. That study's energy at a charge of −1 isn't plain r²SCAN's, whose self-interaction tends to spread a carrier. The trapped hole's energy is taken from its orbital, as calculated in the same structure without that carrier. Not all of that study's levels are settled.", "At a charge of −2, its 6 nearest O (at first 2.35 Å away) move about 0.15 Å outwards. At a charge of −1, with one unpaired electron and 66% of the atoms' spin on one O, its 6 nearest O (at first 2.35 Å away) move about 0.15 Å outwards. At a charge of +1, with one unpaired electron and 93% of the atoms' spin on two O, one O atom nearby moves 2.1 Å, into the empty site, and then has 1 O at 1.35 Å.", "At a charge of +1, HSE06 leaves a force of 1.5 eV/Å, net of any in the perfect cell, on an atom, so that state might gain up to some tenths of an eV by relaxing. With self-interaction taken out, the study in r²SCAN traps a hole 1.52 eV from the valence-band top, at a charge of −1. Methods can differ by half an eV or more on such a carrier, even on one structure.", "The study in r²SCAN has these doubts, which the hybrid hasn't tested. With the Fermi level at the valence-band top, Sb on Cd's site and a distant vacancy of Sb together cost 0.7 eV less, so there this vacancy may turn into such a pair. With the Fermi level at the conduction-band bottom, K on Cd's site and a distant vacancy of K together cost 0.8 eV less, so there this vacancy may turn into such a pair.", "HSE06 often makes so wide a gap too narrow, by a few tenths of an eV or, in the widest, by over 2 eV, so levels may lie further from one edge or both than is given, and one just inside the true gap may be missed."]}, "run_times": {"this_property": ["Our DFT code, r²SCAN single point (12 atoms, 60 k-points): 20 s on 4 vCPUs (Intel Xeon Platinum 8259CL).", "Our DFT code, HSE06 single point with band energies (12 atoms, 63 k-points, bands at 4 k-points): 2.4 min on 16 vCPUs (Intel Xeon).", "Our DFT code, r²SCAN single point with band energies (12 atoms, 5×5×5 k-mesh, bands at 4 k-points): 20 s on 4 vCPUs (Intel Xeon).", "Our DFT code, r²SCAN DFPT Γ-point phonons, permittivity and Born charges with their ground state (12 atoms, 100 k-points, further k-points of its own for the field's response): 39 s on 16 vCPUs (Intel Xeon).", "pydefect, finite-size charge corrections, 42 runs: 2 to 4 s each on 4 vCPUs (AMD EPYC), summing to 1.8 min.", "Its runs, timed or not, include those on the perfect crystal, and the semilocal search for the defect's structures."]}}